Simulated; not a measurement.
{"formula": "Ag3I2Cl", "space_group": "P3m1", "property": "Bader charges", "method": {"name": "r²SCAN+rVV10, with Bader's analysis of the density", "program": "our DFT code", "known_error": "In our tests on over 100 crystals, our DFT code's and VASP's mean charges of an element differed by 0.01 e in the median, and by about 0.3 e at most, in perchlorates, where our DFT code's match a calculation with all the electrons."}, "notes": ["Sites are numbered by element in the order of the structure's list, and are given only where an element's atoms differ by 0.05 e or more.", "A Bader charge is not an oxidation state: in a salt it's usually smaller, and in an alloy it also counts how the atoms share the space.", "Our own script averages the atoms' charges, and gives any maximum of the density on a bond between two like atoms of a non-metal or metalloid to those atoms.", "The values leave out spin–orbit coupling.", "The remaining notes are on the crystal's structure and ground state.", "r²SCAN+rVV10 puts Cu's and Ag's filled d levels too high, so such a compound's gap is typically 1 to 2 eV too narrow, and can close.", "With spin–orbit coupling a gap in r²SCAN+rVV10 is usually too narrow, so it needn't be nearer the real one than the gap without."], "caution": "The crystal's structure or ground state is in some doubt; see the notes after the results.", "structure": {"cell": {"a": 4.496, "c": 10.816}, "sites": [["Ag", "1a", 0, 0, 0], ["Ag", "1b", "1/3", "2/3", 0.3615], ["Ag", "1c", "2/3", "1/3", 0.6462], ["I", "1a", 0, 0, 0.741], ["I", "1b", "1/3", "2/3", 0.0991], ["Cl", "1c", "2/3", "1/3", 0.4083]], "relaxed_in": "r²SCAN+rVV10", "starting_structure": "a calculated one from the Alexandria database"}, "values": {"mean_charges_e": {"Ag": 0.41, "I": -0.32, "Cl": -0.59}, "charges_of_unlike_sites_e": {"Ag1": 0.33, "Ag2": 0.54, "Ag3": 0.37}, "mean_basin_volumes_Å3": {"Ag": 24.9, "I": 42.4, "Cl": 29.6}}, "ground_state": {"method": "r²SCAN+rVV10", "program": "our DFT code", "energy_above_hull_meV_per_atom": 59, "magnetic_order": "none"}, "notes_on_the_results": {"notes": ["The remaining notes are on the crystal's structure and ground state.", "Another structure of this formula, one from Alexandria in space group Imm2, lies 10 meV per atom below the crystal."]}, "run_times": {"this_property": ["Our DFT code, r²SCAN+rVV10 single point with Bader charges (6 atoms, 243 k-points): 42 s on 4 vCPUs (Intel Xeon)."]}}